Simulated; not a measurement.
{"formula": "SrNi4C2", "space_group": "Cmmm", "property": "plasma frequency and Fermi velocity", "method": {"name": "r²SCAN", "program": "The DFT code and BoltzTraP2 26.3.1", "known_error": "In our tests on 28 metals, its plasma frequencies missed the measured ones by 13% in the median and were mostly too high, most of all in the magnets Fe and FeSn, at 1.7 and 2.6 times the measured."}, "notes": ["BoltzTraP2 interpolated the bands from 417 irreducible k-points. The sums over the Fermi surface are at 300 K, without spin–orbit coupling. The plasma frequency is Drude's, unscreened. All electrons are taken to have one mean free path λ, which isn't calculated. Correlations that make electrons heavier are left out."], "structure": {"cell": {"a": 3.521, "b": 13.766, "c": 3.536}, "sites": [["Sr", "2a", 0, 0, 0], ["Ni", "4i", 0, 0.318, 0], ["Ni", "4j", 0, 0.1839, 0.5], ["C", "4j", 0, 0.3654, 0.5]], "relaxed_in": "r²SCAN", "starting_structure": "a calculated one from the Alexandria database"}, "values": {"plasma_frequency_eV": 3.3, "rms_fermi_velocity_1e5_m_per_s": 3.93, "resistivity_times_mean_free_path_1e-16_ohm_m2": 18.6, "lowest_plasma_frequency_eV": 2.22, "highest_plasma_frequency_eV": 4.16, "resistivity_times_mean_free_path_along_best_axis_1e-16_ohm_m2": 11.8, "resistivity_times_mean_free_path_along_worst_axis_1e-16_ohm_m2": 39.7}, "ground_state": {"method": "r²SCAN", "program": "dft", "energy_above_hull_meV_per_atom": 119, "magnetic_order": "none"}, "notes_on_the_results": {"notes": ["The plasma frequency is 4.16 eV along a, 3.23 along c and 2.22 along b, with a root mean square of 3.30. On their own k-mesh, these sums have 0.33 states per eV and atom at the Fermi level.", "The resistivity times λ is 11.8 × 10⁻¹⁶ Ω m² along a, 19.5 along c and 39.7 along b, with a harmonic mean of 18.6."]}, "run_times": {"this_property": ["r²SCAN single point with band energies (7 atoms, 540 k-points, bands at 190 k-points): 14 s on 4 vCPUs (AMD EPYC).", "r²SCAN single point with band energies, 2 runs (7 atoms, 540 k-points): 9 s (bands at 417 k-points) and 18 s (bands at 320 k-points) on 16 vCPUs.", "BoltzTraP2, band interpolation and Boltzmann transport, 2 runs (7 atoms): 3 s (6 bands, 190 irreducible k-points) and 4 s (7 bands, 417 irreducible k-points) on 4 vCPUs (Intel Xeon).", "Together these used 8.6 vCPU-minutes."]}}